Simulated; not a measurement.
{"formula": "HfZrP2S2", "space_group": "Imm2", "property": "relaxed structure and formation energy", "method": {"name": "r²SCAN", "program": "dft", "known_error": "On compounds other than oxides and halides in our tests, it missed measured formation enthalpies by 0.06 eV per atom and volumes by 1.6% on average. Its competing phases and elements may have used any of our builds. Put on one zero, their energies agreed within 0.13 meV per atom in nine of ten, but about one magnetic run in fifty ended in another state."}, "notes": ["A learned potential took the relaxation's first steps, and DFT finished it. No distortion of lower symmetry was looked for, except any that an order of spins or orbitals brings, so the crystal may be unstable against one.", "The values with spin–orbit coupling rest on a further run, with no atom moved. All the others leave it out.", "The hull is built from a list of measured and predicted phases of these elements, in the same method. Most of those were relaxed by a learned potential and then loosely by DFT, which in a few left the potential's cell as it was.", "In our tests the cohesive energies of 22 transition metals missed by 0.4 eV per atom on average, and a compound carries its elements' errors in proportion.", "The states at the Fermi level are averaged over about 0.1 eV.", "A label such as S1 counts that element's sites, in the structure's order.", "Our list of phases has no other structure of this formula, so none was compared."], "values": {"formation_energy_eV_per_atom": -1.45, "energy_above_hull_meV_per_atom": 0, "cohesive_energy_eV_per_atom": 5.57, "band_gap_eV": 0.0, "states_at_fermi_level_per_eV_per_atom": 0.16, "unenhanced_sommerfeld_coefficient_mJ_per_K2_per_mol_of_atoms": 0.37, "density_g_per_cm3": 6.12, "volume_Å3_per_atom": 17.91, "magnetic_order": "none", "formation_energy_with_spin_orbit_eV_per_atom": -1.448, "band_gap_with_spin_orbit_eV": 0.0, "states_at_fermi_level_with_spin_orbit_per_eV_per_atom": 0.16, "dimensions_of_bonding": 3, "is_polar": true, "nearest_neighbours_Å": {"P–P": 2.23, "Hf–S": 2.58, "Zr–S": 2.61}, "neighbours": {"Hf": "4 S (2 at 2.58 and 2 at 2.63 Å), 4 P at 2.76 Å and 1 Zr at 3.30 Å", "Zr": "4 S (2 at 2.61 and 2 at 2.65 Å), 4 P at 2.77 Å and 1 Hf at 3.30 Å", "P": "2 P at 2.23 and 2.67 Å, 2 Hf at 2.76 Å and 2 Zr at 2.77 Å", "S1": "2 Hf at 2.58 Å and 2 Zr at 2.65 Å", "S2": "2 Zr at 2.61 Å and 2 Hf at 2.63 Å"}, "shortest_distances_of_other_pairs_Å": {"Hf–Hf": 3.56, "Zr–Zr": 3.56}, "lowest_mixture_of_other_formulas": [{"formula": "HfPS", "space_group": "Immm", "share_of_atoms": 0.5, "formation_energy_eV_per_atom": -1.426, "structure_is_from": "Alexandria"}, {"formula": "ZrPS", "space_group": "Immm", "share_of_atoms": 0.5, "formation_energy_eV_per_atom": -1.473, "structure_is_from": "Alexandria"}], "energy_above_that_mixture_meV_per_atom": 0}, "structure": {"cell": {"a": 3.561, "b": 4.896, "c": 12.327}, "sites": [["Hf", "2a", 0, 0, 0], ["Zr", "2a", 0, 0, 0.2673], ["P", "4d", 0, 0.2277, 0.6329], ["S", "2b", 0, 0.5, 0.3487], ["S", "2b", 0, 0.5, 0.9221]], "relaxed_in": "r²SCAN", "before_relaxation": {"source": "a calculated one from the Open Quantum Materials Database", "space_group": "Imm2", "cell": {"a": 3.542, "b": 4.907, "c": 12.335}, "sites": [["Hf", "2a", 0, 0, 0], ["Zr", "2a", 0, 0, 0.267], ["P", "4d", 0, 0.2282, 0.6327], ["S", "2b", 0, 0.5, 0.3474], ["S", "2b", 0, 0.5, 0.924]]}}, "notes_on_the_results": {"notes": ["Through its 4 P and 4 S, Hf shares faces with 2 Hf and 1 Zr, edges with 6 Zr, and corners with 2 Hf. Through its 4 P and 4 S, Zr shares faces with 1 Hf and 2 Zr, edges with 6 Hf, and corners with 2 Zr.", "The formation energy is relative to hcp Hf, ω-Zr (lower in r²SCAN than its usual form), black P (measured enthalpies usually start from red P or else from white P, which lies higher) and orthorhombic S₈.", "No lower state came from starting with parallel spins.", "It has no gap, as the valence and conduction bands overlap, by at least 0.34 eV.", "With spin–orbit coupling it has no gap, as the valence and conduction bands overlap by at least 0.32 eV. Without it there is none, as they overlap by at least 0.34 eV. The two overlaps come from different k-points, so a change in them needn't all be the coupling's."]}, "run_times": {"relaxation_and_ground_state": ["The learned potential PET-MAD, first guess at the structure, which DFT may not use (6 atoms): 13 s on 4 vCPUs (AMD EPYC).", "r²SCAN single point, 5 runs (6 atoms): from 8 s (320 k-points, light settings) to 17 s (800 k-points) on 4 vCPUs (AMD EPYC), summing to 63 s.", "r²SCAN relaxation (6 atoms, 320 k-points, 7 steps): 21 s on 4 vCPUs (AMD EPYC).", "r²SCAN relaxation (6 atoms, 800 k-points, 5 steps): 11 s on 16 vCPUs (AMD EPYC).", "r²SCAN single point with band energies, 2 runs (6 atoms, 384 k-points): 13 s (bands at 306 k-points) and 17 s (bands at 1,204 k-points) on 16 vCPUs (AMD EPYC).", "r²SCAN single point with band energies, 2 runs (6 atoms, 384 k-points): 13 s (bands at 10 k-points) and 19 s (bands at 48 k-points) on 4 vCPUs (AMD EPYC).", "r²SCAN single point with density of states (6 atoms, 243 k-points, 1,944-point k-mesh for the density of states): 17 s on 4 vCPUs (AMD EPYC).", "r²SCAN+SOC single point with density of states (6 atoms, 243 k-points, 1,944-point k-mesh for the density of states): 22 s on 16 vCPUs (AMD EPYC).", "r²SCAN+SOC single point with band energies (6 atoms, 243 k-points, bands at 13 k-points): 8 s on 16 vCPUs (AMD EPYC).", "Together these used 29 vCPU-minutes."]}}